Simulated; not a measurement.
{"material": "amorphous SiO₂/largely crystalline HfO₂ with an oxide layer of 50% Ce and 50% W", "family": "dipole layers between amorphous silica and largely crystalline hafnia", "design": {"dopant": "Ce", "codopant": "W", "share": 50}, "added_cations_1e14_per_cm2": {"Ce": 3.63, "W": 3.63}, "method": "Learned potentials made this structure. NEP89 quenched the two films, and PET-MAD relaxed them, and then, with every mass set to 25 u, melted the middle of the stack at 5000 K, held it at 3200 K for 4.5 ps, cooled it to 1400 K in 9 ps and then to 100 K, and relaxed it. r²SCAN at 500 eV (PAW, Γ point, dipole correction) then relaxed it for up to 12 steps, towards 0.12 eV/Å. Atoms tagged 0 stayed where the potentials put them, and those tagged 2 moved as one body. The undoped stacks' and crystalline oxides' values were calculated beforehand in the DFT code, with the same PAW files. A threshold shift is the vacuum step of a blank, which is the same stack with a layer of HfO₂, less this stack's.", "check_against_measurements": "This method missed its check: for six elements, differences between mean shifts were 0.32 V off, where 0.25 was allowed and predicting no change gives 0.44. That supports a large change's direction, and not its size. The other quantities are unchecked. No measured shift was compared for Ce. No measured shift was compared for W.", "limits": "There is no silicon channel, gate metal or fixed charge, and the layer was put at the interface by hand. The potentials have no explicit long-range electrostatics. PET-MAD's energies favour large dipoles more than r²SCAN's do, so it probably exaggerates differences between layers. The slab's free faces can set its gap. The melt's height is fixed by an assumed volume for each oxide, which the added thickness mostly repeats.", "note": "This is one small glass. Its step scatters from glass to glass by 0.6 to 1.2 V, depending on the layer, so only the mean of many is a prediction. A state's shares are as the DFT code divides it among the atoms, and another division would give other shares.", "zero_of_the_shifts": "The blank only adds HfO₂ to HfO₂, which should shift nothing, yet its vacuum step lies 0.26 ± 0.05 V from that of the stack with no layer, for an unknown cause. So the zero of these shifts is unsure by about that much, and those from the blank were mostly more negative than the measured ones.", "threshold_shift_of_all_cells_V": {"mean": -0.465, "standard_error": 0.059, "cells": 124, "mean_from_the_stack_with_no_layer": -0.196}, "r2SCAN": {"vacuum_step_hafnia_less_silica_eV": -0.603, "slab_gap_eV": 1.578, "highest_filled_state_shares": {"Si": 0.0, "O": 0.95, "Hf": 0.05, "Ce": 0.0, "W": 0.0}, "lowest_empty_state_shares": {"Si": 0.0, "O": 0.04, "Hf": 0.0, "Ce": 0.95, "W": 0.0}, "threshold_shift_V": -0.018, "largest_force_left_eV_per_angstrom": 0.107, "dopants": {"Ce": {"effective_coordination_number": 4.69, "oxygen_bond_angstrom": 2.213, "share_of_its_oxygens_on_Si": 0.18, "share_of_its_oxygens_on_Hf": 0.35}, "W": {"effective_coordination_number": 4.38, "oxygen_bond_angstrom": 1.83, "share_of_its_oxygens_on_Si": 0.17, "share_of_its_oxygens_on_Hf": 0.28}}, "Si_O_Si_bridges": 45, "oxygens_on_one_Si": 6, "O_O_bonds": 0}, "structure_from_the_learned_potentials": {"cell_angstrom": [10.5, 10.5, 31.0], "elements": "Si O O Si Si O O O O Si O O O Si O Si O Si O O O O Si O Si Si Si Si O O Si O O O Si Si Si Si O O O O Si O O O Si O O O O O O O O Si O O O O O O O O O Si O Si O Si O Si O O O Hf O O Hf O Hf Hf Hf O O Hf Hf O Hf O O O Hf O Hf O O O O O Hf Hf O O Hf O Hf O O O O O O Hf Hf O O Hf O O O O O Hf O Hf O O O Hf O Hf O O O Hf Hf O O Hf O O O O O Ce W O Ce O O O O Ce W O O O Ce O O O O W O O O O O O O W", "tags": "0111101011101010110111000111001100110100100001010011111111011110001000012122112121212112222112111121222122111121111221221211222222122112121121211111111111111111111111111111", "positions_angstrom": [[6.169, 8.598, 8.856], [0.716, 10.485, 11.783], [10.066, 3.136, 10.054], [9.722, 10.066, 11.324], [7.317, 5.689, 11.631], [3.147, 6.063, 7.097], [3.09, 5.378, 11.178], [7.966, 6.501, 6.353], [5.39, 8.278, 10.243], [7.224, 10.387, 13.236], [10.4, 4.926, 15.033], [3.481, 0.656, 8.516], [7.338, 5.395, 13.205], [1.668, 5.991, 7.787], [5.978, 9.878, 12.318], [1.436, 3.488, 6.488], [2.364, 9.474, 13.489], [2.282, 10.437, 12.166], [7.749, 8.847, 9.047], [2.032, 4.306, 13.801], [5.014, 1.249, 10.525], [1.777, 7.502, 11.831], [9.06, 3.06, 6.833], [9.16, 4.525, 7.478], [2.323, 1.757, 8.704], [9.861, 4.203, 11.221], [4.467, 4.974, 11.893], [1.765, 6.238, 10.822], [2.502, 4.258, 5.475], [5.231, 5.897, 5.697], [8.708, 7.785, 9.821], [8.312, 4.579, 10.994], [0.892, 1.212, 9.226], [1.892, 6.64, 9.267], [4.826, 8.994, 11.574], [0.525, 3.747, 14.089], [6.396, 6.218, 6.841], [2.728, 7.938, 13.086], [6.425, 4.864, 7.778], [9.197, 1.808, 7.867], [7.883, 7.089, 11.035], [5.918, 7.503, 7.696], [6.14, 3.351, 7.201], [2.119, 2.193, 7.152], [5.834, 2.175, 8.27], [2.927, 2.732, 9.886], [3.899, 4.96, 6.124], [3.408, 9.743, 11.179], [10.445, 3.09, 5.893], [4.702, 3.563, 6.452], [9.74, 6.866, 16.721], [2.853, 1.455, 12.234], [0.377, 5.446, 11.018], [10.166, 3.618, 12.703], [4.298, 7.868, 12.627], [3.83, 2.183, 11.147], [4.607, 3.36, 11.904], [9.095, 0.685, 10.317], [7.493, 2.953, 6.318], [4.426, 5.282, 13.5], [8.676, 9.973, 12.566], [9.871, 8.658, 10.525], [0.519, 2.32, 14.824], [9.209, 6.753, 8.685], [0.376, 6.528, 6.866], [5.028, 0.92, 8.935], [7.214, 9.558, 14.678], [9.854, 1.72, 9.349], [5.696, 10.062, 8.435], [9.309, 6.097, 7.236], [1.32, 4.409, 7.847], [3.067, 5.402, 14.409], [7.358, 10.133, 23.708], [8.304, 9.305, 17.259], [2.104, 2.398, 25.473], [5.608, 3.769, 23.998], [9.09, 0.955, 21.724], [7.398, 5.533, 15.944], [3.86, 6.353, 25.101], [2.144, 8.656, 21.74], [2.107, 3.768, 24.0], [5.738, 9.973, 20.259], [9.107, 9.019, 24.001], [5.554, 8.712, 21.845], [5.61, 5.207, 25.524], [7.349, 2.11, 21.376], [0.388, 7.283, 21.339], [7.356, 7.607, 23.516], [0.36, 6.354, 25.101], [0.355, 7.606, 23.516], [9.107, 7.649, 25.474], [8.506, 3.264, 15.514], [3.874, 7.136, 21.415], [5.609, 10.458, 25.523], [2.034, 4.623, 20.142], [2.04, 0.868, 21.77], [0.333, 0.688, 19.929], [9.161, 6.198, 21.621], [2.104, 7.648, 25.476], [9.231, 4.48, 17.952], [2.107, 9.018, 24.002], [7.359, 6.354, 25.1], [3.852, 7.606, 23.517], [9.898, 1.444, 17.368], [0.358, 1.105, 25.098], [0.357, 10.132, 23.71], [0.344, 2.086, 21.476], [7.472, 5.951, 19.785], [0.267, 3.307, 19.834], [2.077, 6.166, 21.653], [0.354, 2.356, 23.514], [3.424, 5.208, 15.942], [9.15, 3.508, 21.848], [7.429, 7.293, 21.4], [9.07, 10.007, 20.293], [9.107, 10.457, 25.524], [3.851, 2.356, 23.515], [9.133, 4.722, 20.104], [0.359, 4.883, 23.711], [2.108, 10.456, 25.525], [2.046, 3.494, 21.904], [5.605, 2.399, 25.469], [2.747, 7.702, 17.251], [5.82, 4.784, 20.024], [2.11, 5.206, 25.525], [3.858, 1.105, 25.099], [9.105, 2.399, 25.47], [3.858, 4.882, 23.71], [5.605, 7.649, 25.472], [9.108, 3.77, 23.998], [7.456, 8.692, 19.998], [7.358, 1.106, 25.097], [3.857, 10.132, 23.711], [0.257, 8.651, 19.728], [3.855, 5.477, 20.091], [5.607, 9.02, 24.0], [3.77, 1.951, 21.401], [7.353, 2.358, 23.513], [2.835, 2.637, 19.744], [2.049, 9.991, 20.196], [9.109, 5.208, 25.524], [9.194, 8.752, 21.876], [7.358, 4.885, 23.708], [5.046, 3.709, 18.389], [7.317, 1.449, 13.655], [1.27, 2.034, 18.092], [4.43, 7.936, 17.762], [6.782, 0.93, 16.482], [9.295, 1.141, 15.442], [5.764, 5.554, 11.141], [3.973, 8.296, 19.653], [2.476, 6.914, 14.294], [5.604, 9.56, 18.158], [0.561, 8.71, 17.192], [3.873, 3.715, 17.052], [0.093, 9.824, 15.635], [5.213, 6.428, 18.058], [5.479, 3.489, 21.642], [6.76, 3.704, 14.433], [3.161, 2.113, 16.812], [7.443, 3.448, 19.905], [0.399, 5.86, 19.809], [5.138, 3.378, 15.68], [6.756, 9.696, 16.534], [5.258, 8.435, 16.141], [7.406, 0.666, 19.867], [2.281, 4.257, 17.976], [3.884, 0.321, 20.078], [5.702, 6.206, 21.585], [1.848, 10.25, 18.113], [5.648, 0.986, 21.663], [9.087, 5.237, 16.36]]}, "structure_after_r2SCAN": {"cell_angstrom": [10.5, 10.5, 31.0], "elements": "Si O O Si Si O O O O Si O O O Si O Si O Si O O O O Si O Si Si Si Si O O Si O O O Si Si Si Si O O O O Si O O O Si O O O O O O O O Si O O O O O O O O O Si O Si O Si O Si O O O Hf O O Hf O Hf Hf Hf O O Hf Hf O Hf O O O Hf O Hf O O O O O Hf Hf O O Hf O Hf O O O O O O Hf Hf O O Hf O O O O O Hf O Hf O O O Hf O Hf O O O Hf Hf O O Hf O O O O O Ce W O Ce O O O O Ce W O O O Ce O O O O W O O O O O O O W", "tags": "0111101011101010110111000111001100110100100001010011111111011110001000012122112121212112222112111121222122111121111221221211222222122112121121211111111111111111111111111111", "positions_angstrom": [[6.169, 8.598, 8.856], [0.686, 10.463, 11.812], [10.042, 3.155, 10.007], [9.694, 10.051, 11.334], [7.269, 5.666, 11.623], [3.147, 6.063, 7.097], [3.033, 5.344, 11.185], [7.966, 6.501, 6.353], [5.363, 8.244, 10.215], [7.148, 10.267, 13.245], [10.309, 4.755, 15.043], [3.481, 0.656, 8.516], [7.28, 5.324, 13.187], [1.668, 5.991, 7.787], [5.914, 9.793, 12.306], [1.436, 3.488, 6.488], [2.361, 9.426, 13.482], [2.261, 10.392, 12.164], [7.749, 8.847, 9.047], [1.916, 4.22, 13.701], [5.009, 1.231, 10.527], [1.709, 7.481, 11.819], [9.06, 3.06, 6.833], [9.16, 4.525, 7.478], [2.323, 1.757, 8.704], [9.796, 4.199, 11.183], [4.411, 4.956, 11.902], [1.718, 6.217, 10.815], [2.502, 4.258, 5.475], [5.231, 5.897, 5.697], [8.691, 7.771, 9.826], [8.243, 4.561, 10.944], [0.892, 1.212, 9.226], [1.892, 6.64, 9.267], [4.767, 8.921, 11.55], [0.426, 3.634, 14.029], [6.396, 6.218, 6.841], [2.671, 7.877, 13.076], [6.425, 4.864, 7.778], [9.197, 1.808, 7.867], [7.85, 7.066, 11.026], [5.918, 7.503, 7.696], [6.14, 3.351, 7.201], [2.119, 2.193, 7.152], [5.834, 2.175, 8.27], [2.927, 2.726, 9.888], [3.899, 4.96, 6.124], [3.364, 9.693, 11.152], [10.445, 3.09, 5.893], [4.702, 3.563, 6.452], [9.658, 6.613, 16.783], [2.852, 1.405, 12.229], [0.321, 5.437, 10.998], [10.05, 3.569, 12.651], [4.231, 7.782, 12.585], [3.816, 2.155, 11.148], [4.591, 3.34, 11.9], [9.101, 0.688, 10.327], [7.493, 2.953, 6.318], [4.338, 5.211, 13.518], [8.624, 9.945, 12.56], [9.848, 8.646, 10.534], [0.41, 2.172, 14.697], [9.209, 6.753, 8.685], [0.376, 6.528, 6.866], [5.028, 0.92, 8.935], [7.146, 9.414, 14.66], [9.854, 1.72, 9.349], [5.696, 10.062, 8.435], [9.309, 6.097, 7.236], [1.32, 4.409, 7.847], [2.935, 5.296, 14.373], [7.145, 9.753, 23.69], [8.138, 9.007, 17.268], [1.892, 2.017, 25.456], [5.396, 3.389, 23.98], [8.891, 0.585, 21.713], [7.297, 5.355, 15.944], [3.647, 5.972, 25.083], [1.934, 8.302, 21.718], [1.895, 3.387, 23.982], [5.536, 9.633, 20.239], [8.895, 8.639, 23.983], [5.32, 8.346, 21.809], [5.398, 4.827, 25.506], [7.156, 1.738, 21.364], [0.176, 6.938, 21.321], [7.144, 7.227, 23.499], [0.147, 5.974, 25.083], [0.142, 7.226, 23.498], [8.895, 7.268, 25.456], [8.408, 3.114, 15.477], [3.676, 6.807, 21.382], [5.397, 10.077, 25.506], [1.836, 4.317, 20.154], [1.832, 0.515, 21.739], [0.13, 0.352, 19.901], [8.945, 5.837, 21.603], [1.892, 7.267, 25.458], [9.066, 4.194, 17.938], [1.894, 8.638, 23.984], [7.147, 5.974, 25.082], [3.64, 7.226, 23.5], [9.851, 1.089, 17.272], [0.146, 0.724, 25.08], [0.145, 9.752, 23.692], [0.133, 1.738, 21.451], [7.238, 5.597, 19.771], [0.096, 2.98, 19.809], [1.879, 5.823, 21.647], [0.142, 1.976, 23.496], [3.178, 5.01, 15.913], [8.953, 3.137, 21.82], [7.21, 6.933, 21.384], [8.869, 9.656, 20.28], [8.895, 10.077, 25.506], [3.639, 1.976, 23.497], [8.924, 4.378, 20.097], [0.147, 4.503, 23.693], [1.896, 10.076, 25.507], [1.849, 3.131, 21.878], [5.393, 2.019, 25.452], [2.511, 7.586, 17.105], [5.606, 4.414, 20.065], [1.898, 4.826, 25.508], [3.646, 0.725, 25.081], [8.893, 2.019, 25.452], [3.646, 4.502, 23.693], [5.393, 7.268, 25.454], [8.896, 3.39, 23.98], [7.245, 8.346, 19.995], [7.146, 0.725, 25.079], [3.645, 9.752, 23.693], [0.076, 8.326, 19.687], [3.665, 5.179, 20.051], [5.395, 8.64, 23.982], [3.575, 1.593, 21.398], [7.141, 1.978, 23.496], [2.674, 2.319, 19.721], [1.855, 9.646, 20.198], [8.897, 4.827, 25.506], [9.001, 8.383, 21.845], [7.146, 4.504, 23.69], [4.874, 3.448, 18.351], [7.206, 1.326, 13.684], [1.186, 1.73, 18.109], [4.189, 7.738, 17.664], [6.649, 0.695, 16.525], [9.18, 0.994, 15.338], [5.706, 5.552, 11.156], [3.748, 7.983, 19.587], [2.398, 6.827, 14.255], [5.436, 9.294, 18.133], [0.308, 8.577, 17.144], [3.698, 3.532, 17.018], [-0.162, 9.58, 15.491], [4.874, 6.175, 17.86], [5.256, 3.116, 21.639], [6.627, 3.624, 14.411], [3.037, 1.921, 16.717], [7.239, 3.096, 19.909], [0.192, 5.525, 19.814], [5.023, 3.309, 15.637], [6.606, 9.466, 16.529], [5.102, 8.26, 16.066], [7.212, 0.32, 19.852], [2.127, 4.002, 17.973], [3.682, -0.003, 20.061], [5.487, 5.841, 21.599], [1.703, 9.996, 18.096], [5.451, 0.617, 21.656], [8.977, 5.008, 16.371]]}, "run_times": ["melt and quench of 2 cells with the learned potential PET-MAD, 64 runs (172 atoms): 3,196 to 5,453 s each on 4 vCPUs (AMD EPYC).", "r²SCAN relaxation, 128 runs (172 atoms): 432 to 8,788 s each on 16 vCPUs (AMD EPYC, Intel Xeon).", "HSE06 single point, 4 runs (172 atoms): 599 to 1,943 s each on 16 vCPUs (AMD EPYC, Intel Xeon)."]}